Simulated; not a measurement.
{"formula": "Cr2O5", "space_group": "Cmcm", "property": "refractive index and optical absorption", "method": {"name": "r²SCAN+U+rVV10 by independent particles, moved to HSE06's gap, without excitons, local fields, phonons or spin–orbit coupling", "program": "dft", "known_error": "We have no test on magnets, and in our tests on 54 other crystals with direct gaps over 1.2 eV, it missed the refractive index measured below the gap by 3% on average."}, "notes": ["In a magnet one shift for all transitions is crude, and those within an ion's own shell, which colour many such crystals, are missing. Local fields would lower the index and the absorption most for light polarised perpendicular to its layers. In our tests on four layered semiconductors, that index less the one within the layers was 0.2 to 0.6 too high, so a large birefringence may be half the real one, and a small one many times too small or of the wrong sign.", "The onsets share the error of HSE06's gap. In our tests on 44 magnetic insulators of 3d metals, HSE06 missed the measured gap, mostly an edge of absorption, by 0.7 eV on average, and was usually too wide.", "Coordinates of k are in the reciprocal axes of the conventional cell.", "The remaining notes are on the crystal's structure and ground state.", "In our tests on oxides, the gap in r²SCAN with a U missed measured ones by 0.5 eV on average, and was about as often too wide as too narrow.", "r²SCAN+U+rVV10 can choose the wrong magnetic order, or give one to a crystal that really has none."], "caution": "The crystal's structure or ground state is in some doubt; see the notes after the results.", "structure": {"cell": {"a": 3.578, "b": 9.992, "c": 10.812}, "sites": [["Cr", "8f", 0, 0.2014, 0.1006], ["O", "4c", 0, 0.2732, 0.25], ["O", "8f", 0, 0.048, 0.1157], ["O", "8f", 0, 0.2506, 0.5692]], "relaxed_in": "r²SCAN+U+rVV10 (U = 1 eV on Cr)", "starting_structure": "a calculated one from the Alexandria database"}, "values": {"refractive_index_at_long_wavelengths": 2.16, "electronic_permittivity": 4.65, "refractive_index_at_589_nm": 2.27, "refractive_index_at_589_nm_by_polarisation": {"along a": 2.24, "along b": 2.25, "along c": 2.32}, "birefringence_at_long_wavelengths": 0.099, "birefringence_at_589_nm": 0.079, "abbe_number": 12, "onset_of_direct_absorption_at_1_per_μm_eV": 3.18, "onset_above_band_gap_eV": 0.13, "onset_of_direct_absorption_at_10_per_μm_eV": 3.22, "direct_absorption_at_589_nm_per_μm": 0, "efficiency_of_an_ideal_solar_cell_0.5_μm_thick_by_direct_absorption_percent": 2.8}, "ground_state": {"method": "r²SCAN+U+rVV10", "program": "dft", "energy_above_hull_meV_per_atom": 142, "magnetic_order": "antiferromagnetic"}, "notes_on_the_results": {"notes": ["Every transition is moved up by 1.56 eV, which makes the least direct gap 3.18 eV, as in HSE06. The band gap in HSE06 is 3.05 eV, and without phonons nothing is absorbed between the two.", "The transition across r²SCAN+U+rVV10's least direct gap, at a point near k = (0.32, 0, 0), is weak: its Kane energy 2|p|²/m is 0.02 eV, as a mean over polarisations (0.00 along a, 0.04 along b and 0.03 along c). The first transition at that point whose mean Kane energy is 1 eV or more lies 2.52 eV higher. But absorption is strong just above that gap, so the transition across the least direct gap doesn't describe the edge.", "Up to 10 eV, the mean ε₂, smoothed by 0.1 eV, has 5 peaks, of which the lowest in energy and the most prominent are 2.4 at 3.4 eV, 5.1 at 4.5 eV, 5.8 at 6.2 eV and 6.7 at 8.6 eV.", "Sunlight (AM1.5G) offers 1.6 mA/cm² above the band gap of 3.05 eV, of which a film 500 nm thick on a mirror, with no reflection at its front, absorbs 1.1 by direct transitions. With only the radiative loss of a perfect absorber with that gap, a film's efficiency would be 2.8%.", "The remaining notes are on the crystal's structure and ground state.", "The crystal's relaxation moved far from the starting structure.", "Another structure of this formula, one from the Materials Project in space group Pmmn, lies 30 meV per atom below the crystal."]}, "run_times": {"this_property": ["HSE06 single point with band energies (14 atoms, 54 k-points, bands at 8 k-points, spin-polarised): 68 s on 16 vCPUs (Intel Xeon).", "r²SCAN+U+rVV10 single point with independent-particle optics (14 atoms, 192 k-points, 120 bands, k·p interpolation between the k-points, spin-polarised): 47 s on 16 vCPUs (Intel Xeon).", "r²SCAN+U+rVV10 single point with independent-particle optics (14 atoms, 192 k-points, 1 k-point for the optics, 41 empty bands, spin-polarised): 18 s on 16 vCPUs (AMD EPYC).", "Together these used 35 vCPU-minutes."]}}